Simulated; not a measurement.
{"series": "Permittivity and gap: perovskite SrTiO₃, as a (hkl) film at −2% biaxial strain", "what_changes": "the film's plane", "about": "These values are gathered from the members' own records, and the series may have further members that aren't given here. A pair of members is compared in the methods that have both. The methods disagree on it if two put it in opposite orders, each by more than any stated margin, and it's otherwise too close to tell if one is within that margin. Signs are counted likewise. A percentage is null where the mean size is within the margin. Agreement between methods doesn't show that they're right.", "quantities": [{"quantity": "1000 over the static permittivity normal to the film", "methods_and_checks": ["DFT in VASP at 0 K, in small ordered cells, from structures that the learned potential PET-MAD proposed. Each functional has its own relaxations. A ferroelectric cell's permittivity is that of one frozen domain. So a dopant or strain that makes it more polar can lower it here, and yet raise it at room temperature, by bringing the Curie point nearer. No such permittivity has a check against measurements. Of the checks against measurements that bear on such cells, r²SCAN+rVV10 passed 2 and missed 3, as the members' records say. Undoped SrTiO₃ is slightly ferroelectric here in r²SCAN+rVV10 and PBEsol, but not in the LDA, so a change that undoes this can raise its permittivity. The real crystal isn't polar even when cold, because of its ions' quantum motion, which is left out here."], "members": [{"member": "(001)", "note": "By formal charges, its ions' shifts give a polarisation in µC/cm² of 15.7 in r²SCAN+rVV10, 16.3 in PBEsol and 11.5 in the LDA. Its own record lists a doubt.", "r²SCAN+rVV10": 17.6, "PBEsol": 18.5, "LDA": 10.8}, {"member": "(110)", "note": "By formal charges, its ions' shifts give a polarisation in µC/cm² of 3.2 in r²SCAN+rVV10, 7 in PBEsol and 0 in the LDA. Its own record lists a doubt.", "r²SCAN+rVV10": 0.9, "PBEsol": 3.0, "LDA": 2.4}, {"member": "(111)", "note": "Its own record lists a doubt.", "r²SCAN+rVV10": 2.2, "PBEsol": 1.1, "LDA": 4.5}], "agreement": {"margin": 0.4, "all methods": {"on_each_member's_sign": {"agree": 3, "disagree": 0}, "on_each_pair's_order": {"agree": 2, "disagree": 1}}, "PBEsol against r²SCAN+rVV10": {"on_each_member's_sign": {"agree": 3, "disagree": 0}, "on_each_pair's_order": {"agree": 2, "disagree": 1}, "mean_difference": 0.633, "mean_absolute_difference_as_percent_of_the_mean_size": 19.8, "mean_absolute_difference_in_changes_between_members_as_percent_of_their_mean_size": 19.2}, "LDA against r²SCAN+rVV10": {"on_each_member's_sign": {"agree": 3, "disagree": 0}, "on_each_pair's_order": {"agree": 3, "disagree": 0}, "mean_difference": -1.0, "mean_absolute_difference_as_percent_of_the_mean_size": 51.2, "mean_absolute_difference_in_changes_between_members_as_percent_of_their_mean_size": 54.5}}}, {"quantity": "1000 over the mean static permittivity", "methods_and_checks": ["DFT in VASP at 0 K, in small ordered cells, from structures that the learned potential PET-MAD proposed. Each functional has its own relaxations. A ferroelectric cell's permittivity is that of one frozen domain. So a dopant or strain that makes it more polar can lower it here, and yet raise it at room temperature, by bringing the Curie point nearer. No such permittivity has a check against measurements. Of the checks against measurements that bear on such cells, r²SCAN+rVV10 passed 2 and missed 3, as the members' records say. Undoped SrTiO₃ is slightly ferroelectric here in r²SCAN+rVV10 and PBEsol, but not in the LDA, so a change that undoes this can raise its permittivity. The real crystal isn't polar even when cold, because of its ions' quantum motion, which is left out here."], "members": [{"member": "(001)", "note": "By formal charges, its ions' shifts give a polarisation in µC/cm² of 15.7 in r²SCAN+rVV10, 16.3 in PBEsol and 11.5 in the LDA. Its own record lists a doubt.", "r²SCAN+rVV10": 11.3, "PBEsol": 9.7, "LDA": 10.5}, {"member": "(110)", "note": "By formal charges, its ions' shifts give a polarisation in µC/cm² of 3.2 in r²SCAN+rVV10, 7 in PBEsol and 0 in the LDA. Its own record lists a doubt.", "r²SCAN+rVV10": 1.7, "PBEsol": 3.0, "LDA": 3.2}, {"member": "(111)", "note": "Its own record lists a doubt.", "r²SCAN+rVV10": 3.4, "PBEsol": 1.8, "LDA": 5.3}], "agreement": {"margin": 0.3, "all methods": {"on_each_member's_sign": {"agree": 3, "disagree": 0}, "on_each_pair's_order": {"agree": 2, "disagree": 1}}, "PBEsol against r²SCAN+rVV10": {"on_each_member's_sign": {"agree": 3, "disagree": 0}, "on_each_pair's_order": {"agree": 2, "disagree": 1}, "mean_difference": -0.633, "mean_absolute_difference_as_percent_of_the_mean_size": 27.4, "mean_absolute_difference_in_changes_between_members_as_percent_of_their_mean_size": 30.2}, "LDA against r²SCAN+rVV10": {"on_each_member's_sign": {"agree": 3, "disagree": 0}, "on_each_pair's_order": {"agree": 3, "disagree": 0}, "mean_difference": 0.867, "mean_absolute_difference_as_percent_of_the_mean_size": 25.6, "mean_absolute_difference_in_changes_between_members_as_percent_of_their_mean_size": 28.1}}}, {"quantity": "the permittivity between fields of ±1 MV/cm normal to the film", "methods_and_checks": ["DFT in VASP at 0 K, in small ordered cells, from structures that the learned potential PET-MAD proposed. Each functional has its own relaxations. Of the checks against measurements that bear on such cells, r²SCAN+rVV10 passed none and missed 1, as the members' records say."], "members": [{"member": "(001)", "note": "The field switches it in the LDA. Its own record lists a doubt.", "r²SCAN+rVV10": 63.7, "PBEsol": 58.7, "LDA": 271.0}, {"member": "(110)", "note": "The field switches it in r²SCAN+rVV10 and PBEsol. Its own record lists a doubt.", "r²SCAN+rVV10": 248.0, "PBEsol": 267.0, "LDA": 200.0}, {"member": "(111)", "note": "Its own record lists a doubt.", "r²SCAN+rVV10": 223.0, "PBEsol": 252.0, "LDA": 175.0}], "agreement": {"margin": 6.0, "all methods": {"on_each_member's_sign": {"agree": 3, "disagree": 0}, "on_each_pair's_order": {"agree": 1, "disagree": 2}}, "PBEsol against r²SCAN+rVV10": {"on_each_member's_sign": {"agree": 3, "disagree": 0}, "on_each_pair's_order": {"agree": 3, "disagree": 0}, "mean_difference": 14.3, "mean_absolute_difference_as_percent_of_the_mean_size": 9.9, "mean_absolute_difference_in_changes_between_members_as_percent_of_their_mean_size": 18.4}, "LDA against r²SCAN+rVV10": {"on_each_member's_sign": {"agree": 3, "disagree": 0}, "on_each_pair's_order": {"agree": 1, "disagree": 2}, "mean_difference": 37.1, "mean_absolute_difference_as_percent_of_the_mean_size": 56.7, "mean_absolute_difference_in_changes_between_members_as_percent_of_their_mean_size": 138.5}}}, {"quantity": "the gap, in eV", "methods_and_checks": ["DFT in VASP at 0 K, in small ordered cells, from structures that the learned potential PET-MAD proposed. Each functional has its own relaxations, but for the hybrids and any G₀W₀, which are on the r²SCAN+rVV10 structures. Of the checks against measurements that bear on such cells, HSE06 passed 1 and missed none, as the members' records say."], "members": [{"member": "(001)", "note": "Its own record lists a doubt.", "r²SCAN+rVV10": 2.56, "PBEsol": 2.18, "LDA": 2.22, "HSE06": 3.7, "dielectric-dependent hybrid": 3.66}, {"member": "(110)", "note": "Its own record lists a doubt.", "r²SCAN+rVV10": 2.39, "PBEsol": 2.05, "LDA": 2.03, "HSE06": 3.5, "dielectric-dependent hybrid": 3.41}, {"member": "(111)", "note": "Its own record lists a doubt.", "r²SCAN+rVV10": 2.36, "PBEsol": 1.98, "LDA": 1.99, "HSE06": 3.48, "dielectric-dependent hybrid": 3.39}], "agreement": {"margin": 0.02, "all methods": {"on_each_member's_sign": {"agree": 3, "disagree": 0}, "on_each_pair's_order": {"agree": 2, "disagree": 0, "too_close_to_tell": 1}}, "PBEsol against r²SCAN+rVV10": {"on_each_member's_sign": {"agree": 3, "disagree": 0}, "on_each_pair's_order": {"agree": 3, "disagree": 0}, "mean_difference": -0.367, "mean_absolute_difference_as_percent_of_the_mean_size": 15.0, "mean_absolute_difference_in_changes_between_members_as_percent_of_their_mean_size": 20.0}, "LDA against r²SCAN+rVV10": {"on_each_member's_sign": {"agree": 3, "disagree": 0}, "on_each_pair's_order": {"agree": 3, "disagree": 0}, "mean_difference": -0.357, "mean_absolute_difference_as_percent_of_the_mean_size": 14.6, "mean_absolute_difference_in_changes_between_members_as_percent_of_their_mean_size": 15.0}, "HSE06 against r²SCAN+rVV10": {"on_each_member's_sign": {"agree": 3, "disagree": 0}, "on_each_pair's_order": {"agree": 2, "disagree": 0, "too_close_to_tell": 1}, "mean_difference": 1.12, "mean_absolute_difference_as_percent_of_the_mean_size": 46.1, "mean_absolute_difference_in_changes_between_members_as_percent_of_their_mean_size": 15.0}, "dielectric-dependent hybrid against r²SCAN+rVV10": {"on_each_member's_sign": {"agree": 3, "disagree": 0}, "on_each_pair's_order": {"agree": 2, "disagree": 0, "too_close_to_tell": 1}, "mean_difference": 1.05, "mean_absolute_difference_as_percent_of_the_mean_size": 43.1, "mean_absolute_difference_in_changes_between_members_as_percent_of_their_mean_size": 40.0}}}]}